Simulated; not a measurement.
{"formula": "Ca2Au3Zn", "space_group": "Cm", "property": "electric field gradients and quadrupole couplings", "method": {"name": "r²SCAN", "program": "dft", "known_error": "These runs use's own PAW data, which differ from the ground state's."}, "notes": ["The gradients are for atoms at rest. Vzz is the tensor's principal value of largest size. A coupling is the size of eQVzz/h, for the isotope's tabulated quadrupole moment Q (Stone, IAEA, INDC(NDS)-0833, 2021). A site's number counts its element's sites in the structure's order.", "Spin–orbit coupling is left out, which can move the gradients at and beside Au. In our tests it moved some heavy elements' by next to nothing, and Bi's in Bi₂Se₃ by over half."], "caution": "Some of these results are doubtful; see the notes after them.", "structure": {"cell": {"a": 10.756, "b": 4.544, "c": 7.164, "beta": 131.94}, "sites": [["Ca", "2a", 0, 0, 0], ["Ca", "2a", 0.093, 0, 0.587], ["Au", "2a", 0.3681, 0, 0.16], ["Au", "2a", 0.4095, 0, 0.6237], ["Au", "2a", 0.7063, 0, 0.4038], ["Zn", "2a", 0.7169, 0, 0.0356]], "relaxed_in": "r²SCAN", "starting_structure": "a calculated one from the Open Quantum Materials Database"}, "values": {"sites": {"Ca1": {"Vzz_1e21_V_per_m2": 0.92, "asymmetry": 0.89, "isotope": "43Ca", "quadrupole_coupling_size_MHz": 0.908, "highest_NQR_line_MHz": 0.178}, "Ca2": {"Vzz_1e21_V_per_m2": -0.21, "asymmetry": 0.27, "isotope": "43Ca", "quadrupole_coupling_size_MHz": 0.21, "highest_NQR_line_MHz": 0.045}, "Au1": {"Vzz_1e21_V_per_m2": 17.5, "asymmetry": 0.01, "Vzz_axis": "at 87° to its shortest bond (to Zn)", "isotope": "197Au", "quadrupole_coupling_size_MHz": 231, "highest_NQR_line_MHz": 116}, "Au2": {"Vzz_1e21_V_per_m2": 16.0, "asymmetry": 0.32, "Vzz_axis": "at 87° to its shortest bond (to Zn)", "isotope": "197Au", "quadrupole_coupling_size_MHz": 212, "highest_NQR_line_MHz": 108}, "Au3": {"Vzz_1e21_V_per_m2": 14.7, "asymmetry": 0.66, "Vzz_axis": "at 14° to its shortest bond (to Zn)", "isotope": "197Au", "quadrupole_coupling_size_MHz": 194, "highest_NQR_line_MHz": 104}, "Zn": {"Vzz_1e21_V_per_m2": 4.49, "asymmetry": 0.01, "isotope": "67Zn", "quadrupole_coupling_size_MHz": 13.2, "highest_NQR_line_MHz": 3.97}}}, "ground_state": {"method": "r²SCAN", "program": "dft", "energy_above_hull_meV_per_atom": 0, "magnetic_order": "none"}, "notes_on_the_results": {"notes": ["By Löwdin's projections in the DFT code, Au1's d orbitals hold 9.74 electrons, and dxy + dx²−y² − (dxz + dyz)/2 − dz² is −0.02, with z along the axis of Vzz; Au2's d orbitals hold 9.74 electrons, and dxy + dx²−y² − (dxz + dyz)/2 − dz² is −0.02, with z along the axis of Vzz; Au3's d orbitals hold 9.74 electrons, and dxy + dx²−y² − (dxz + dyz)/2 − dz² is 0.00, with z along the axis of Vzz. These counts move charge from anions to cations, so they compare only between sites with like neighbours, and to about 0.03 electron. A positive imbalance makes Vzz more positive, but uneven p orbitals, which aren't counted, often outweigh it.", "The gradient at Au1, Au2 and Au3 is less sure than the known error says. Those of linear gold(I) were 11 to 38% too small, and those of square-planar gold(III) up to 1.9 mm/s off, most of all where the measured one is near zero.", "At Ca1, Ca2 and Zn, a coarser mesh of k-points may change the gradient by up to a quarter, or by 0.04 × 10²¹ V/m² where it is small.", "Where the asymmetry is near 1, Vzz's sign and axis say little."]}, "run_times": {"this_property": ["r²SCAN single point with electric field gradients (6 atoms, 3,240 k-points): 2.1 min on 16 vCPUs (Intel Xeon).", "r²SCAN single point with electric field gradients on a coarser k-mesh as a check (6 atoms, 1,440 k-points): 1.7 min on 4 vCPUs (Intel Xeon).", "r²SCAN single point (6 atoms, 756 k-points): 47 s on 4 vCPUs (AMD EPYC).", "Together these used 44 vCPU-minutes."]}}